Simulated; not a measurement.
{"formula": "Mg2Ti3O8", "space_group": "C2/m", "property": "electric field gradients and quadrupole couplings", "method": {"name": "r²SCAN", "program": "dft", "known_error": "In our tests on 74 crystals, 83 quadrupole couplings of various elements lay typically 10% from the measured ones, and within 25% four times in five, though small ones can be far off."}, "notes": ["The gradients are for atoms at rest. Vzz is the tensor's principal value of largest size. A coupling is the size of eQVzz/h, for the isotope's tabulated quadrupole moment Q (Stone, IAEA, INDC(NDS)-0833, 2021). A site's number counts its element's sites in the structure's order.", "The remaining notes are on the crystal's structure and ground state.", "The gap in r²SCAN is typically 20 to 30% too narrow, by our tests."], "structure": {"cell": {"a": 10.329, "b": 5.924, "c": 4.931, "beta": 110.89}, "sites": [["Mg", "4i", 0.2763, 0, 0.8487], ["Ti", "2a", 0, 0, 0], ["Ti", "4h", 0, 0.267, 0.5], ["O", "4i", 0.1077, 0, 0.4168], ["O", "4i", 0.3946, 0, 0.5806], ["O", "8j", 0.1152, 0.2255, 0.9042]], "relaxed_in": "r²SCAN", "starting_structure": "a calculated one from the Alexandria database"}, "values": {"sites": {"Mg": {"Vzz_1e21_V_per_m2": 0.49, "asymmetry": 0.76, "isotope": "25Mg", "quadrupole_coupling_size_MHz": 2.34, "highest_NQR_line_MHz": 0.645}, "Ti1": {"Vzz_1e21_V_per_m2": -1.95, "asymmetry": 0.24, "Vzz_axis": "at 48° to its shortest bond (to O)", "isotope": "49Ti", "quadrupole_coupling_size_MHz": 11.7, "highest_NQR_line_MHz": 2.48}, "Ti2": {"Vzz_1e21_V_per_m2": 2.68, "asymmetry": 0.56, "Vzz_axis": "at 47° to its shortest bond (to O)", "isotope": "49Ti", "quadrupole_coupling_size_MHz": 16.0, "highest_NQR_line_MHz": 3.32}, "O1": {"Vzz_1e21_V_per_m2": -1.46, "asymmetry": 0.77, "isotope": "17O", "quadrupole_coupling_size_MHz": 0.901, "highest_NQR_line_MHz": 0.248}, "O2": {"Vzz_1e21_V_per_m2": -1.68, "asymmetry": 0.62, "isotope": "17O", "quadrupole_coupling_size_MHz": 1.04, "highest_NQR_line_MHz": 0.293}, "O3": {"Vzz_1e21_V_per_m2": -1.42, "asymmetry": 0.7, "isotope": "17O", "quadrupole_coupling_size_MHz": 0.881, "highest_NQR_line_MHz": 0.245}}}, "ground_state": {"method": "r²SCAN", "program": "dft", "energy_above_hull_meV_per_atom": 62, "magnetic_order": "none"}, "notes_on_the_results": {"notes": ["The remaining notes are on the crystal's structure and ground state.", "Another structure of this formula, one from the Materials Project in space group P6_3mc, lies 14 meV per atom below the crystal."]}, "run_times": {"this_property": ["r²SCAN single point with electric field gradients (13 atoms, 320 k-points): 17 s on 4 vCPUs (AMD EPYC)."]}}